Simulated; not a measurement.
{"formula": "Co2ZrSn", "space_group": "Fm-3m", "property": "Bader charges", "method": {"name": "r²SCAN, with Bader's analysis of the density", "program": "our DFT code", "known_error": "In our tests on over 100 crystals, our DFT code's and VASP's mean charges of an element differed by 0.01 e in the median, and by about 0.3 e at most, in perchlorates, where our DFT code's match a calculation with all the electrons."}, "notes": ["A Bader charge is not an oxidation state: in a salt it's usually smaller, and in an alloy it also counts how the atoms share the space.", "Our own script averages the atoms' charges, and gives any maximum of the density on a bond between two like atoms of a non-metal or metalloid to those atoms.", "Electrons between the atoms, as in an electride, count as an atom's unless the density has a maximum there.", "The values leave out spin–orbit coupling.", "The remaining notes are on the crystal's structure and ground state.", "r²SCAN can give a metal moments that are too large, or that the real one lacks, and can choose the wrong order."], "values": {"mean_charges_e": {"Co": -0.64, "Zr": 1.45, "Sn": -0.17}, "mean_basin_volumes_Å3": {"Co": 14.6, "Zr": 13.3, "Sn": 18.9}}, "structure": {"cell": {"a": 6.261}, "sites": [["Co", "8c", 0.25, 0.25, 0.25], ["Zr", "4a", 0, 0, 0], ["Sn", "4b", 0.5, 0.5, 0.5]], "relaxed_in": "r²SCAN", "starting_structure": "a measured one from the Crystallography Open Database"}, "ground_state": {"method": "r²SCAN", "program": "our DFT code", "energy_above_hull_meV_per_atom": 0, "magnetic_order": "ferromagnetic"}, "run_times": {"this_property": ["Our DFT code, r²SCAN single point with Bader charges (4 atoms, 15×15×15 k-mesh, spin-polarised): 25 s on 4 vCPUs (Intel Xeon Platinum 8488C)."]}}